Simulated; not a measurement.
{"formula": "Nb2PtSe2S4", "space_group": "C2/m", "property": "band gap", "method": {"name": "HSE06, without phonons or spin–orbit coupling, but for the values that name the coupling", "program": "dft", "known_error": "In our tests HSE06 closed several narrow gaps, of up to 0.3 eV, and an optical one of 0.75 eV. A zero can also be false where the real crystal has a lower symmetry."}, "notes": ["The calculation keeps the crystal's symmetry, so it could miss a gap that needs orbitals or charges to order, or atoms to pair."], "values": {"band_gap_eV": 0.0, "band_gap_with_spin_orbit_eV": 0.0}, "structure": {"cell": {"a": 12.301, "b": 3.322, "c": 10.408, "beta": 119.2}, "sites": [["Pt", "2a", 0, 0, 0], ["Nb", "4i", 0.314, 0, 0.7035], ["Se", "4i", 0.2286, 0, 0.1323], ["S", "4i", 0.0152, 0, 0.2321], ["S", "4i", 0.3389, 0, 0.4675]], "relaxed_in": "r²SCAN+rVV10", "starting_structure": "a calculated one from the Open Quantum Materials Database"}, "ground_state": {"method": "r²SCAN+rVV10", "program": "dft", "energy_above_hull_meV_per_atom": 44, "band_gap_eV": 0.0, "band_gap_with_spin_orbit_eV": 0.0, "magnetic_order": "none"}, "notes_on_the_results": {"notes": ["The valence and conduction bands overlap, by at least 0.24 eV.", "When HSE06 is made self-consistent with spin–orbit coupling, any gap is still under 0.05 eV."]}, "run_times": {"this_property": ["HSE06 single point with band energies (9 atoms, 108 k-points, bands at 11 k-points): 28 s on 16 vCPUs (AMD EPYC).", "HSE06 single point (9 atoms, 108 k-points): 19 s on 16 vCPUs (AMD EPYC).", "HSE06+SOC single point with band energies (9 atoms, 108 k-points, bands at 2 k-points): 2.4 min on 32 vCPUs (AMD EPYC).", "Together these used 89 vCPU-minutes."]}}